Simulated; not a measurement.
{"formula": "Ni9In2Sb", "space_group": "P4/mmm", "property": "orbital make-up of the electronic states", "method": {"name": "r²SCAN, with Löwdin's projections of the states", "program": "our DFT code", "known_error": "In our tests on 61 crystals, our DFT code and VASP agreed within 0.05 eV on a centre and 1 point on a share nine times in ten, but another choice of orbitals often changes a share by 10 to 60% of itself, and typically moves a centre by 0.1 eV, or by 0.3 for an early metal's d and 0.7 for a metal's p."}, "notes": ["Our DFT code projects the states on free atoms' orbitals, made orthogonal by Löwdin's method, and our own script averages over energy, so counts and shares are approximate.", "A shell's centre is the mean energy of the middle 80% of its filled states, over all its element's atoms, and its marks are the means around their 10% and 90% points. Its count includes its share of the bonds, so a formally empty shell has one too.", "Energies are from the Fermi level, and states are counted down to −12 eV, or −17 for In 5s, In 5p, Sb 5s and Sb 5p. A shell may have gaps between its marks, so its centre is a mean and needn't be a level. Weight in a distant band can pull a mark far out, and the centre too.", "Densities of states are of both spins, and are converged to about 5%, except beside narrow peaks and in dips. Those at the Fermi level are averaged over about 0.1 eV, so beside a steep edge they take in its tail.", "The rest of the states lies in shells that aren't named, such as most elements' outer s, or in no orbital, as between the atoms. Most metals' empty p shells aren't projected on, so their neighbours' counts and shares take in part of that weight.", "These states are calculated without spin–orbit coupling, which would split In 5p and Sb 5p."], "caution": "The crystal's structure or ground state is in some doubt; see the notes after the results.", "values": {"filled_shells": {"Ni 3d": {"electrons_per_atom": 8.9, "centre_eV": -1.79, "lower_mark_eV": -3.4, "upper_mark_eV": -0.7}, "In 5s": {"electrons_per_atom": 1.3, "centre_eV": -6.65, "lower_mark_eV": -9.1, "upper_mark_eV": -2.1}, "In 5p": {"electrons_per_atom": 2.5, "centre_eV": -4.06, "lower_mark_eV": -7.3, "upper_mark_eV": -1.7}, "Sb 5s": {"electrons_per_atom": 1.6, "centre_eV": -10.83, "lower_mark_eV": -12.6, "upper_mark_eV": -3.9}, "Sb 5p": {"electrons_per_atom": 3.5, "centre_eV": -5.35, "lower_mark_eV": -7.5, "upper_mark_eV": -2.5}}, "states_at_the_fermi_level_per_eV_per_atom": 0.57, "mean_states_per_eV_per_atom_in_ranges_from_the_fermi_level": {"−1.5 to 0 eV": 2.18, "−0.3 to 0 eV": 0.63, "0 to 0.3 eV": 0.55, "0 to 1.5 eV": 0.45}, "shares_at_the_fermi_level_percent": {"Ni 3d": 89, "In 5p": 3, "In 5s": 2, "Sb 5p": 2, "the rest": 4}, "states_at_the_fermi_level_per_eV_per_atom_of_its_element": {"Ni 3d": 0.67, "In 5s": 0.069, "In 5p": 0.099, "Sb 5s": 0.01, "Sb 5p": 0.12}}, "structure": {"cell": {"a": 3.691, "c": 11.095}, "sites": [["Ni", "1a", 0, 0, 0], ["Ni", "2e", 0, 0.5, 0.5], ["Ni", "2g", 0, 0, 0.3317], ["Ni", "4i", 0, 0.5, 0.1643], ["In", "2h", 0.5, 0.5, 0.3336], ["Sb", "1c", 0.5, 0.5, 0]], "relaxed_in": "r²SCAN", "starting_structure": "a calculated one from the Alexandria database"}, "ground_state": {"method": "r²SCAN", "program": "our DFT code", "energy_above_hull_meV_per_atom": 50, "magnetic_order": "antiferromagnetic", "kind_of_order_is_decided_in_this_method": false}, "notes_on_the_results": {"notes": ["Within 1.5 eV of the Fermi level the density of states, per eV and atom and averaged over about 0.1 eV, is highest (3.68) at −1.30 eV. It stays above half of that from −1.53 to −0.63 eV, which reaches beyond those 1.5 eV. Within 1.5 eV of the Fermi level it is lowest (0.30) at the upper end of that range.", "The remaining notes are on the crystal's structure and ground state.", "The magnetic order is undecided, since the lowest states are too close to rank with confidence. DFT often gives a metal weak moments that the real one lacks, so this one's may not be real."]}, "run_times": {"this_property": ["Our DFT code, r²SCAN single point with density of states (24 atoms, 300 k-points, 972-point k-mesh for the density of states, spin-polarised): 3.0 min on 16 vCPUs (AMD EPYC)."]}}